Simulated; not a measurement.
{"formula": "SrAl2Te4", "space_group": "I4/m", "property": "orbital make-up of the electronic states", "method": {"name": "r²SCAN+rVV10, with Löwdin's projections of the states", "program": "our DFT code", "known_error": "In our tests on 61 crystals, our DFT code and VASP agreed within 0.05 eV on a centre and 1 point on a share nine times in ten, but another choice of orbitals often changes a share by 10 to 60% of itself, and typically moves a centre by 0.1 eV, or by 0.3 for an early metal's d and 0.7 for a metal's p."}, "notes": ["Our DFT code projects the states on free atoms' orbitals, made orthogonal by Löwdin's method, and our own script averages over energy, so counts and shares are approximate.", "A shell's centre is the mean energy of the middle 80% of its filled states, over all its element's atoms, and its marks are the means around their 10% and 90% points. Its count includes its share of the bonds, so a formally empty shell has one too.", "Energies are from the valence-band top, and states are counted down to −17 eV. A shell may have gaps between its marks, so its centre is a mean and needn't be a level. Weight in a distant band can pull a mark far out, and the centre too.", "The shares of the highest filled and the lowest empty state are means over any states that are degenerate with them. Those within 0.3 eV can differ, since a flatter band nearby can outweigh that state.", "The empty d shell of Sr is projected on for the shares, and not for the counts.", "The d shell of Sr is wide enough to take in part of the neighbours' states, so its weight in the filled states can be too high.", "These states are calculated without spin–orbit coupling, which would split Te 5p.", "The remaining notes are on the crystal's structure and ground state.", "The gap in r²SCAN+rVV10 is typically 20 to 30% too narrow, by our tests.", "With spin–orbit coupling a gap in r²SCAN+rVV10 is usually too narrow, so it needn't be nearer the real one than the gap without."], "caution": "Some of these results are doubtful; see the notes after them.", "values": {"filled_shells": {"Al 3p": {"electrons_per_atom": 1.8, "centre_eV": null, "lower_mark_eV": null, "upper_mark_eV": -1.1}, "Te 5s": {"electrons_per_atom": 1.7, "centre_eV": -10.33, "lower_mark_eV": -11.3, "upper_mark_eV": -6.1}, "Te 5p": {"electrons_per_atom": 4.6, "centre_eV": -1.8, "lower_mark_eV": -4.2, "upper_mark_eV": -0.5}}, "shares_within_0.3_eV_of_the_valence_band_top_percent": {"Te 5p": 91, "Al 3p": 4, "Sr 4d": 2, "Te 5s": 1, "the rest": 3}, "shares_within_0.3_eV_of_the_conduction_band_bottom_percent": {"Te 5p": 35, "Sr 4d": 4, "Al 3p": 2, "the rest": 59}, "shares_of_the_highest_filled_state_percent": {"Te 5p": 89, "Al 3p": 9, "the rest": 2}, "shares_of_the_lowest_empty_state_percent": {"Te 5p": 37, "the rest": 63}}, "structure": {"cell": {"a": 8.485, "c": 6.62}, "sites": [["Sr", "2a", 0, 0, 0], ["Al", "4d", 0, 0.5, 0.25], ["Te", "8h", 0.1869, 0.3479, 0]], "relaxed_in": "r²SCAN+rVV10", "starting_structure": "a calculated one from the Alexandria database"}, "ground_state": {"method": "r²SCAN+rVV10", "program": "our DFT code", "energy_above_hull_meV_per_atom": 80, "magnetic_order": "none"}, "notes_on_the_results": {"notes": ["Part of Al 3p lies far down, among the s bands, which pull its lower mark down to −10.6 eV, and can pull its centre too, which comes out at −4.69 eV, so neither is given as a value.", "The rest of the states lies in shells that aren't named, such as most elements' outer s, or in no orbital, as between the atoms. At the conduction-band bottom it is so large that the named shells are a poor description. Most metals' empty p shells aren't projected on, so their neighbours' counts and shares take in part of that weight.", "The remaining notes are on the crystal's structure and ground state.", "The crystal lies 80 meV per atom above another structure of this formula, one built by analogy with a form of BaAl₂Te₄, in space group P4/nbm."]}, "run_times": {"this_property": ["Our DFT code, r²SCAN+rVV10 single point with density of states, 2 runs (7 atoms, 5×5×5 k-mesh, 11×11×11 k-mesh for the density of states): 21 to 27 s each on 16 vCPUs (Intel Xeon).", "Of these, the runs added for the analysis of the shells (methods run: r²SCAN+rVV10) used 7.2 vCPU-minutes.", "Of these, the runs added for the analysis of the band edges (methods run: r²SCAN+rVV10) used 5.6 vCPU-minutes.", "A calculation may also rest on runs that weren't added for it."]}}